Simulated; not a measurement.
{"formula": "Ti3GaAl2", "space_group": "Cmmm", "property": "orbital make-up of the electronic states", "method": {"name": "r²SCAN, with Löwdin's projections of the states", "program": "our DFT code", "known_error": "In our tests on 61 crystals, our DFT code and VASP agreed within 0.05 eV on a centre and 1 point on a share nine times in ten, but another choice of orbitals often changes a share by 10 to 60% of itself, and typically moves a centre by 0.1 eV, or by 0.3 for an early metal's d and 0.7 for a metal's p."}, "notes": ["Our DFT code projects the states on free atoms' orbitals, made orthogonal by Löwdin's method, and our own script averages over energy, so counts and shares are approximate.", "A shell's centre is the mean energy of the middle 80% of its filled states, over all its element's atoms, and its marks are the means around their 10% and 90% points. Its count includes its share of the bonds, so a formally empty shell has one too.", "Energies are from the Fermi level, and states are counted down to −17 eV. A shell may have gaps between its marks, so its centre is a mean and needn't be a level. Weight in a distant band can pull a mark far out, and the centre too.", "Densities of states are of both spins, and are converged to about 5%, except beside narrow peaks and in dips. Those at the Fermi level are averaged over about 0.1 eV, so beside a steep edge they take in its tail.", "The rest of the states lies in shells that aren't named, such as most elements' outer s, or in no orbital, as between the atoms. Most metals' empty p shells aren't projected on, so their neighbours' counts and shares take in part of that weight."], "structure": {"cell": {"a": 3.965, "b": 11.904, "c": 8.056}, "sites": [["Ti", "4k", 0, 0, 0.248], ["Ti", "8n", 0, 0.3329, 0.2462], ["Ga", "4i", 0, 0.164, 0], ["Al", "2b", 0.5, 0, 0], ["Al", "2c", 0.5, 0, 0.5], ["Al", "4j", 0, 0.167, 0.5]], "relaxed_in": "r²SCAN", "starting_structure": "a calculated one from the Alexandria database"}, "values": {"filled_shells": {"Ti 3d": {"electrons_per_atom": 3.0, "centre_eV": -1.4, "lower_mark_eV": -4.0, "upper_mark_eV": -0.2}, "Ga 4s": {"electrons_per_atom": 1.1, "centre_eV": -6.92, "lower_mark_eV": -9.4, "upper_mark_eV": -3.3}, "Ga 4p": {"electrons_per_atom": 2.5, "centre_eV": -3.11, "lower_mark_eV": -7.0, "upper_mark_eV": -1.0}, "Al 3p": {"electrons_per_atom": 2.4, "centre_eV": -3.04, "lower_mark_eV": -6.9, "upper_mark_eV": -0.9}}, "states_at_the_fermi_level_per_eV_per_atom": 0.73, "mean_states_per_eV_per_atom_in_ranges_from_the_fermi_level": {"−1.5 to 0 eV": 0.72, "−0.3 to 0 eV": 0.89, "0 to 0.3 eV": 0.66, "0 to 1.5 eV": 0.68}, "shares_at_the_fermi_level_percent": {"Ti 3d": 82, "Al 3p": 8, "Ga 4p": 4, "the rest": 7}, "states_at_the_fermi_level_per_eV_per_atom_of_its_element": {"Ti 3d": 1.2, "Ga 4s": 0.009, "Ga 4p": 0.17, "Al 3p": 0.17}}, "ground_state": {"method": "r²SCAN", "program": "our DFT code", "energy_above_hull_meV_per_atom": 9, "magnetic_order": "none"}, "notes_on_the_results": {"notes": ["Within 1.5 eV of the Fermi level the density of states, per eV and atom and averaged over about 0.1 eV, is highest (1.00) at −0.35 eV. Within 1.5 eV of the Fermi level it is lowest (0.43) at −1.15 eV."]}, "run_times": {"this_property": ["Our DFT code, r²SCAN single point with density of states (12 atoms, 500 k-points, 2,592-point k-mesh for the density of states): 40 s on 16 vCPUs (AMD EPYC)."]}}